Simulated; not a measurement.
{"material": "P6₃/mcm Zr₅Si₃(10-11) on Cmc2₁ WP₂(021)", "family": "joints between two conductors", "design": {"substrate": "WP2", "film": "Zr5Si3", "fit": 1}, "method": "One abrupt interface between two stoichiometric slabs in vacuum, at 0 K, with the film strained to the substrate. Indices are on the axes of each space group's standard setting. Each crystal was relaxed beforehand in r²SCAN+rVV10 in VASP. The learned potential PET-MAD ranked its faces and endings, and with D3 chose the arrangement, and but for magnetic metals and some other magnets set the film's thinning and inner displacements and each slab's far face, which DFT holds as they are. r²SCAN+rVV10 in our DFT code (PAW, 480 eV, dipole correction) relaxed up to 6 Å on each side of the interface, and the same atoms of each slab alone, for up to three pairs of endings. The values are those of the pair with the highest work of separation less the cost of its two cuts, which is the potential's less what the bare slabs gain in DFT.", "check_against_measurements": {"summary": "The works were compared with published values for 30 pairs. The 6 pairs of solid elements, whose values rest on estimated surface energies, were 0.27 J/m² off (root mean square), but the 24 of a metal on a carbide, nitride or boride, mostly measured as liquid drops and then raised by 28% (the median by which the solid metals' calculated surface energies exceed their liquids' measured surface tensions), were 1.3 J/m² too high on average, and their differences hardly beat predicting none (1.15 against 1.26 J/m²). The work functions of 41 faces, nearly all of elements, were 0.31 eV off, and 0.11 eV too low on average. Works between other compounds, and the distance, are unchecked. About a fifth of the library was added after this comparison: most of its magnets, ordered alloys and semimetals, every crystal of over 24 atoms, and those with Pr, Nd or a noble gas.", "properties": {"work of separation": {"bar": "missed, with an error in a change of 1.18 J/m², against a bar of 0.45 and 1.44 for predicting no change", "least_change_taken_as_resolved": "1.45 J/m²"}, "contact potential": {"bar": "missed, with an error in a change of 0.41 eV, against a bar of 0.30 and 0.82 for predicting no change", "least_change_taken_as_resolved": "0.45 eV"}}}, "warnings": ["Nothing tests how far the two crystals would react in time, or whether this interface could be grown. Other faces, endings or oxygen contents can give very different values."], "caution": "Some of these results are doubtful; see the notes after them.", "substrate": {"formula": "WP2", "space_group": "Cmc2_1", "lattice_lengths_A": [3.172, 11.144, 4.972], "face": "(021)", "cells_in_the_ending": 1, "outer_planes_before_relaxing": "P₂, P at 1.3 Å, W at 1.6 Å, W at 2.1 Å", "on_the_relaxed_bare_face": "each element's outermost atom lies at a depth of 0.0 Å for P and 1.6 Å for W", "bare_work_function_eV": 5.51}, "film": {"formula": "Zr5Si3", "space_group": "P6_3/mcm", "lattice_lengths_A": [7.985, 7.985, 5.552], "face": "(10-11)", "cells_in_the_ending": 1, "outer_planes_before_relaxing": "Zr₂, ZrSi at 0.7 Å, ZrSi at 1.1 Å, ZrSi at 1.5 Å", "on_the_relaxed_bare_face": "each element's outermost atom lies at a depth of 0.0 Å for Zr and 0.4 Å for Si", "note": "The lattice lengths are the unstrained crystal's, and the bare levels the strained film's.", "bare_work_function_eV": 3.34}, "fit": "2 cells of Zr₅Si₃(10-11) on 6 of WP₂(021), with [2-1-1-3] along [100], in 142.1 Å² and 240 atoms; the film is strained by +2.6% and −2.2% in the plane and +0.0% along its normal", "values": {"work_of_separation_J_per_m2": 3.74, "shortest_distance_across_A": 2.23, "contact_potential_eV": -2.17}, "standard_errors": {}, "definitions": {"work_of_separation_J_per_m2": "The energy to part the interface into two relaxed slabs, with the film still strained.", "shortest_distance_across_A": "The shortest distance between an atom of the substrate and one of the film.", "contact_potential_eV": "The film's work function less the substrate's, on the bare faces that join."}, "search": ["the learned potential PET-MAD, with D3's dispersion, relaxed 48 placings of 3 pairs of endings, and has a work of separation of 4.06 J/m² for this one", "WP₂ ends, before relaxing and in one cell of its face, in P₂, P at 1.3 Å, W at 1.6 Å, W at 2.1 Å", "Zr₅Si₃ ends, before relaxing and in one cell of its face, in Zr₂, ZrSi at 0.7 Å, ZrSi at 1.1 Å, ZrSi at 1.5 Å"], "other_endings": ["in the same DFT with Zr₅Si₃ ending in Zr, ZrSi at 0.6 Å, ZrSi at 1.1 Å, ZrSi at 1.5 Å (the cut goes through a plane of Zr₂, and leaves it partly filled, with Zr), which ranks 0.41 J/m² behind: contact potential −2.09 eV and work of separation 3.30 J/m², with a bare work function of 3.42 eV for Zr₅Si₃ and Si–P nearest across (its joined cell's furthest atom, of Si, moved 0.76 Å; less sure, for the start of a reaction or of mixing)", "in the same DFT with Zr₅Si₃ ending in ZrSi, ZrSi at 0.5 Å, ZrSi at 0.9 Å, Zr₂ at 1.6 Å, which ranks 0.87 J/m² behind: contact potential −2.04 eV and work of separation 2.87 J/m², with a bare work function of 3.47 eV for Zr₅Si₃ and Si–P nearest across (its joined cell's furthest atom, of Si, moved 1.83 Å; less sure, for a rearranged joined cell and the start of a reaction or of mixing)"], "bonding": "shortest distance across 2.23 Å (Si–P, the film's atom first); contacts within 1.17 times their covalent radii and 0.7 Å of both atoms' shortest: Si–P 2.1 per nm² at 2.23–2.54 Å, Zr–P 28.1 per nm² at 2.43–3.16 Å, Zr–W 3.5 per nm² at 3.02–3.17 Å", "structure": {"cell_A": [[-9.515, 0.0, 0.0], [3.172, -14.936, 0.0], [0.0, 0.0, 40.32]], "symbols": "P W W P P P P W W P P P P W W P P P P W W P P P P W W P P P P W W P P P P W W P P P P W W P P P P W W P P P P W W P P P P W W P P P P W W P P P P W W P P P P W W P P P P W W P P P P W W P P P P W W P P P P W W P P P P W W P P P P W W P P P P W W P P P P W W P P P P W W P P P P W W P P P Si Zr Zr Si Zr Si Zr Zr Si Zr Zr Si Zr Si Zr Zr Si Zr Zr Si Zr Si Zr Zr Si Zr Zr Si Zr Si Zr Zr Si Zr Zr Si Zr Si Zr Zr Si Zr Zr Si Zr Si Zr Zr Si Zr Zr Si Zr Si Zr Zr Si Zr Zr Si Zr Si Zr Zr Si Zr Zr Si Zr Si Zr Zr Si Zr Zr Si Zr Si Zr Zr Si Zr Zr Si Zr Si Zr Zr Si Zr Zr Si Zr Si Zr Zr", "substrate_atoms": 144, "positions_from_the_learned_potential_A": [[-1.59, -8.93, 6.69], [-0.0, -10.59, 7.56], [-0.0, -7.53, 8.02], [-0.0, -13.04, 8.02], [-1.59, -10.6, 9.35], [-1.58, -8.46, 9.59], [0.0, -13.09, 10.25], [-1.59, -14.81, 11.12], [-1.59, -11.66, 11.58], [0.0, -9.77, 11.9], [0.0, -14.76, 13.02], [0.0, -12.62, 13.22], [0.0, -9.81, 14.04], [-1.59, -11.56, 14.82], [-1.59, -8.35, 15.29], [-1.59, -13.93, 15.61], [-0.03, -11.49, 16.76], [-0.0, -9.35, 16.96], [-1.63, -13.95, 17.77], [-1.56, -8.25, 18.48], [-0.14, -12.52, 19.11], [-1.71, -10.64, 19.49], [-0.1, -8.55, 20.52], [-1.96, -12.99, 20.96], [-3.17, -1.46, 6.69], [-1.59, -3.13, 7.56], [-1.59, -0.06, 8.02], [-1.59, -5.57, 8.02], [-3.17, -3.13, 9.35], [-3.17, -0.99, 9.59], [-1.59, -5.62, 10.25], [-3.17, -7.34, 11.12], [-3.17, -4.19, 11.58], [-1.59, -2.3, 11.9], [-1.59, -7.3, 13.02], [-1.59, -5.16, 13.22], [-1.59, -2.34, 14.04], [-3.17, -4.09, 14.82], [-3.17, -0.88, 15.29], [-3.16, -6.47, 15.57], [-1.57, -4.0, 16.72], [-1.59, -1.87, 16.92], [-3.08, -6.47, 17.72], [-3.16, -0.75, 18.44], [-1.45, -5.04, 18.98], [-3.05, -3.13, 19.46], [-1.5, -1.0, 20.29], [-2.98, -6.0, 20.57], [1.58, -8.93, 6.69], [-6.35, -10.59, 7.56], [-6.34, -7.53, 8.02], [-6.35, -13.04, 8.02], [1.58, -10.6, 9.35], [1.59, -8.46, 9.59], [-6.34, -13.09, 10.25], [1.59, -14.81, 11.12], [1.59, -11.66, 11.58], [-6.34, -9.77, 11.9], [-6.34, -14.76, 13.02], [-6.34, -12.62, 13.22], [-6.34, -9.81, 14.04], [1.59, -11.56, 14.82], [1.59, -8.35, 15.29], [1.57, -13.93, 15.61], [-6.38, -11.46, 16.72], [-6.39, -9.32, 16.93], [1.52, -13.92, 17.78], [1.55, -8.25, 18.53], [-6.49, -12.49, 18.99], [1.38, -10.61, 19.45], [-6.19, -8.51, 20.21], [1.51, -12.79, 21.01], [-0.0, -1.46, 6.69], [-7.93, -3.13, 7.56], [-7.93, -0.06, 8.02], [-7.93, -5.57, 8.02], [-0.0, -3.13, 9.35], [0.0, -0.99, 9.59], [-7.93, -5.62, 10.25], [0.0, -7.34, 11.12], [0.0, -4.19, 11.58], [-7.93, -2.3, 11.9], [-7.93, -7.3, 13.02], [-7.93, -5.16, 13.22], [-7.93, -2.34, 14.04], [-0.0, -4.09, 14.82], [0.0, -0.88, 15.29], [0.02, -6.47, 15.62], [-7.91, -4.05, 16.75], [-7.93, -1.9, 16.9], [0.07, -6.49, 17.79], [0.01, -0.76, 18.41], [-7.81, -5.05, 19.06], [0.17, -3.13, 19.39], [-7.85, -0.98, 20.24], [0.11, -5.37, 20.94], [-4.76, -8.93, 6.69], [-3.17, -10.59, 7.56], [-3.17, -7.53, 8.02], [-3.17, -13.04, 8.02], [-4.76, -10.6, 9.35], [-4.76, -8.46, 9.59], [-3.17, -13.09, 10.25], [-4.76, -14.81, 11.12], [-4.76, -11.66, 11.58], [-3.17, -9.77, 11.9], [-3.17, -14.76, 13.02], [-3.17, -12.62, 13.22], [-3.17, -9.81, 14.04], [-4.76, -11.56, 14.82], [-4.76, -8.35, 15.29], [-4.77, -13.93, 15.56], [-3.19, -11.48, 16.73], [-3.14, -9.35, 16.92], [-4.84, -13.94, 17.7], [-4.73, -8.24, 18.39], [-3.3, -12.57, 18.98], [-4.96, -10.61, 19.37], [-3.25, -8.52, 20.23], [-4.93, -13.46, 20.56], [-6.35, -1.46, 6.69], [-4.76, -3.13, 7.56], [-4.76, -0.06, 8.02], [-4.76, -5.57, 8.02], [-6.35, -3.13, 9.35], [-6.34, -0.99, 9.59], [-4.76, -5.62, 10.25], [-6.34, -7.34, 11.12], [-6.34, -4.19, 11.58], [-4.76, -2.3, 11.9], [-4.76, -7.3, 13.02], [-4.76, -5.16, 13.22], [-4.76, -2.34, 14.04], [-6.34, -4.09, 14.82], [-6.34, -0.88, 15.29], [-6.34, -6.47, 15.63], [-4.73, -4.01, 16.73], [-4.73, -1.88, 16.92], [-6.3, -6.47, 17.8], [-6.36, -0.79, 18.41], [-4.62, -5.03, 19.01], [-6.26, -3.15, 19.46], [-4.83, -1.11, 20.2], [-5.83, -5.31, 21.1], [-2.36, -1.64, 33.38], [-0.82, -4.29, 33.63], [-7.39, -3.57, 33.14], [-1.98, -13.59, 33.22], [0.81, -13.91, 33.11], [-6.05, -13.58, 32.75], [0.02, -1.32, 32.14], [-4.88, -1.24, 32.2], [-5.27, -3.97, 31.57], [-2.51, -3.61, 31.57], [-3.99, -13.97, 31.13], [0.26, -3.86, 31.12], [-0.81, -13.3, 30.74], [-2.48, -0.8, 30.85], [2.3, -13.63, 30.1], [-7.2, -2.47, 30.02], [-5.5, -0.36, 29.44], [-4.01, -2.78, 29.38], [-0.86, -2.11, 29.01], [-1.99, -4.76, 28.99], [0.75, -5.06, 28.62], [-6.02, -4.59, 28.5], [-0.01, -14.76, 27.91], [-4.81, -14.76, 27.89], [-8.31, -2.53, 27.3], [-5.57, -2.06, 27.18], [-3.99, -5.01, 26.84], [-2.82, -2.35, 26.91], [-0.82, -4.31, 26.45], [-2.49, -14.24, 26.36], [-7.25, -4.62, 25.72], [-0.75, -0.93, 25.86], [-5.39, -13.77, 25.08], [-7.24, -1.31, 24.98], [-4.01, -0.67, 24.73], [-5.27, -3.22, 24.57], [-2.58, -3.5, 24.41], [0.22, -3.01, 24.09], [-2.88, -13.35, 23.63], [1.63, -13.26, 23.72], [-1.78, -1.1, 23.39], [-8.82, -0.48, 22.53], [-7.64, -3.37, 21.8], [-5.91, -1.0, 22.66], [-4.49, -3.21, 21.72], [-5.4, -12.79, 22.61], [-1.29, -3.23, 21.56], [-0.19, -14.68, 21.62], [-5.53, -9.11, 33.38], [-3.99, -11.76, 33.63], [-1.05, -11.04, 33.14], [1.19, -6.12, 33.22], [-5.53, -6.44, 33.11], [-2.88, -6.11, 32.75], [-3.15, -8.78, 32.14], [1.46, -8.71, 32.2], [1.07, -11.44, 31.57], [-5.68, -11.08, 31.57], [-0.82, -6.5, 31.13], [-2.91, -11.33, 31.12], [-7.16, -5.83, 30.74], [-5.66, -8.27, 30.85], [-4.04, -6.16, 30.1], [-0.86, -9.93, 30.02], [0.84, -7.83, 29.44], [-7.18, -10.25, 29.38], [-4.03, -9.58, 29.01], [-5.17, -12.23, 28.99], [-2.42, -12.52, 28.62], [0.32, -12.06, 28.5], [-6.35, -7.3, 27.91], [-1.64, -7.29, 27.89], [-1.97, -9.99, 27.3], [0.77, -9.53, 27.18], [2.41, -12.45, 26.81], [-5.98, -9.82, 26.87], [-3.93, -11.78, 26.46], [0.66, -6.76, 26.36], [-0.76, -12.11, 25.75], [-3.94, -8.47, 25.73], [-2.39, -6.33, 25.08], [-0.87, -8.75, 25.06], [-7.11, -8.1, 24.74], [1.24, -10.66, 24.55], [-5.51, -10.94, 24.36], [-2.68, -10.59, 24.14], [-0.03, -5.8, 23.63], [-5.06, -5.87, 23.72], [-5.06, -8.55, 23.03], [-2.4, -8.03, 22.56], [-0.45, -11.01, 21.92], [0.48, -8.66, 22.86], [-6.85, -10.48, 21.74], [-2.64, -5.38, 22.66], [-3.58, -10.93, 21.51], [-7.52, -7.02, 21.58]], "relaxed_positions_A": [[-1.59, -8.93, 6.69], [-0.0, -10.59, 7.56], [-0.0, -7.53, 8.02], [-0.0, -13.04, 8.02], [-1.59, -10.6, 9.35], [-1.58, -8.46, 9.59], [0.0, -13.09, 10.25], [-1.59, -14.81, 11.12], [-1.59, -11.66, 11.58], [0.0, -9.77, 11.9], [0.0, -14.76, 13.02], [0.0, -12.62, 13.22], [0.0, -9.81, 14.04], [-1.59, -11.56, 14.82], [-1.59, -8.35, 15.29], [-1.59, -13.92, 15.64], [-0.03, -11.46, 16.77], [0.0, -9.33, 16.95], [-1.64, -13.94, 17.82], [-1.56, -8.23, 18.5], [-0.15, -12.49, 19.18], [-1.68, -10.6, 19.55], [-0.06, -8.58, 20.5], [-1.96, -12.99, 21.01], [-3.17, -1.46, 6.69], [-1.59, -3.13, 7.56], [-1.59, -0.06, 8.02], [-1.59, -5.57, 8.02], [-3.17, -3.13, 9.35], [-3.17, -0.99, 9.59], [-1.59, -5.62, 10.25], [-3.17, -7.34, 11.12], [-3.17, -4.19, 11.58], [-1.59, -2.3, 11.9], [-1.59, -7.3, 13.02], [-1.59, -5.16, 13.22], [-1.59, -2.34, 14.04], [-3.17, -4.09, 14.82], [-3.17, -0.88, 15.29], [-3.17, -6.46, 15.59], [-1.56, -3.98, 16.74], [-1.6, -1.85, 16.92], [-3.1, -6.48, 17.74], [-3.17, -0.78, 18.46], [-1.44, -5.03, 18.99], [-3.03, -3.13, 19.46], [-1.52, -0.96, 20.32], [-2.99, -5.97, 20.56], [1.58, -8.93, 6.69], [-6.35, -10.59, 7.56], [-6.34, -7.53, 8.02], [-6.35, -13.04, 8.02], [1.58, -10.6, 9.35], [1.59, -8.46, 9.59], [-6.34, -13.09, 10.25], [1.59, -14.81, 11.12], [1.59, -11.66, 11.58], [-6.34, -9.77, 11.9], [-6.34, -14.76, 13.02], [-6.34, -12.62, 13.22], [-6.34, -9.81, 14.04], [1.59, -11.56, 14.82], [1.59, -8.35, 15.29], [1.57, -13.91, 15.63], [-6.38, -11.44, 16.73], [-6.38, -9.31, 16.92], [1.51, -13.92, 17.8], [1.57, -8.26, 18.53], [-6.5, -12.49, 19.01], [1.43, -10.59, 19.47], [-6.22, -8.55, 20.27], [1.48, -12.86, 21.02], [-0.0, -1.46, 6.69], [-7.93, -3.13, 7.56], [-7.93, -0.06, 8.02], [-7.93, -5.57, 8.02], [-0.0, -3.13, 9.35], [0.0, -0.99, 9.59], [-7.93, -5.62, 10.25], [0.0, -7.34, 11.12], [0.0, -4.19, 11.58], [-7.93, -2.3, 11.9], [-7.93, -7.3, 13.02], [-7.93, -5.16, 13.22], [-7.93, -2.34, 14.04], [0.0, -4.09, 14.82], [0.0, -0.88, 15.29], [0.01, -6.45, 15.65], [-7.9, -4.01, 16.76], [-7.93, -1.88, 16.91], [0.08, -6.49, 17.82], [-0.01, -0.75, 18.43], [-7.77, -5.0, 19.15], [0.13, -3.11, 19.4], [-7.91, -0.83, 20.3], [0.11, -5.39, 20.96], [-4.76, -8.93, 6.69], [-3.17, -10.59, 7.56], [-3.17, -7.53, 8.02], [-3.17, -13.04, 8.02], [-4.76, -10.6, 9.35], [-4.76, -8.46, 9.59], [-3.17, -13.09, 10.25], [-4.76, -14.81, 11.12], [-4.76, -11.66, 11.58], [-3.17, -9.77, 11.9], [-3.17, -14.76, 13.02], [-3.17, -12.62, 13.22], [-3.17, -9.81, 14.04], [-4.76, -11.56, 14.82], [-4.76, -8.35, 15.29], [-4.76, -13.92, 15.57], [-3.19, -11.45, 16.74], [-3.15, -9.33, 16.92], [-4.83, -13.95, 17.72], [-4.73, -8.27, 18.44], [-3.3, -12.54, 19.01], [-4.94, -10.63, 19.35], [-3.2, -8.28, 20.32], [-4.95, -13.46, 20.56], [-6.35, -1.46, 6.69], [-4.76, -3.13, 7.56], [-4.76, -0.06, 8.02], [-4.76, -5.57, 8.02], [-6.35, -3.13, 9.35], [-6.34, -0.99, 9.59], [-4.76, -5.62, 10.25], [-6.34, -7.34, 11.12], [-6.34, -4.19, 11.58], [-4.76, -2.3, 11.9], [-4.76, -7.3, 13.02], [-4.76, -5.16, 13.22], [-4.76, -2.34, 14.04], [-6.34, -4.09, 14.82], [-6.34, -0.88, 15.29], [-6.34, -6.45, 15.66], [-4.73, -3.98, 16.74], [-4.74, -1.86, 16.91], [-6.29, -6.48, 17.84], [-6.37, -0.78, 18.44], [-4.64, -5.02, 19.02], [-6.22, -3.09, 19.53], [-4.83, -1.12, 20.24], [-5.94, -5.35, 21.03], [-2.34, -1.68, 33.48], [-0.8, -4.32, 33.73], [-7.37, -3.61, 33.24], [-1.97, -13.62, 33.32], [0.83, -13.94, 33.21], [-6.04, -13.61, 32.85], [0.04, -1.35, 32.24], [-4.87, -1.28, 32.3], [-5.26, -4.01, 31.67], [-2.49, -3.65, 31.66], [-3.97, -14.0, 31.23], [0.28, -3.9, 31.22], [-0.79, -13.34, 30.84], [-2.47, -0.84, 30.95], [2.32, -13.66, 30.2], [-7.18, -2.5, 30.12], [-5.48, -0.4, 29.54], [-3.99, -2.81, 29.48], [-0.84, -2.14, 29.11], [-1.98, -4.79, 29.09], [0.77, -5.09, 28.72], [-6.01, -4.62, 28.6], [0.01, -14.8, 28.01], [-4.79, -14.79, 27.99], [-8.29, -2.56, 27.4], [-5.55, -2.1, 27.28], [-3.98, -5.03, 26.91], [-2.8, -2.38, 26.99], [-0.8, -4.33, 26.51], [-2.46, -14.27, 26.45], [-7.22, -4.67, 25.83], [-0.73, -0.94, 25.95], [-5.38, -13.78, 25.13], [-7.25, -1.33, 25.14], [-3.97, -0.73, 24.84], [-5.34, -3.21, 24.51], [-2.6, -3.52, 24.45], [0.15, -2.98, 24.12], [-2.84, -13.37, 23.7], [1.63, -13.29, 23.72], [-1.72, -1.12, 23.45], [-8.72, -0.49, 22.7], [-7.62, -3.43, 21.86], [-5.88, -1.13, 22.81], [-4.49, -3.3, 21.68], [-5.35, -12.81, 22.67], [-1.26, -3.23, 21.6], [-0.22, -14.71, 21.7], [-5.51, -9.14, 33.48], [-3.97, -11.79, 33.73], [-1.03, -11.08, 33.24], [1.21, -6.15, 33.32], [-5.52, -6.47, 33.21], [-2.86, -6.14, 32.85], [-3.13, -8.82, 32.24], [1.48, -8.74, 32.3], [1.09, -11.48, 31.67], [-5.66, -11.11, 31.66], [-0.8, -6.54, 31.23], [-2.89, -11.36, 31.22], [-7.14, -5.87, 30.84], [-5.64, -8.31, 30.95], [-4.02, -6.19, 30.2], [-0.84, -9.97, 30.12], [0.86, -7.86, 29.54], [-7.16, -10.28, 29.48], [-4.02, -9.61, 29.11], [-5.15, -12.26, 29.09], [-2.4, -12.56, 28.72], [0.34, -12.09, 28.6], [-6.33, -7.33, 28.01], [-1.62, -7.32, 27.99], [-1.95, -10.03, 27.4], [0.79, -9.56, 27.28], [2.42, -12.47, 26.88], [-5.96, -9.86, 26.97], [-3.91, -11.81, 26.55], [0.68, -6.79, 26.45], [-0.75, -12.15, 25.84], [-3.93, -8.49, 25.81], [-2.4, -6.34, 25.15], [-0.87, -8.78, 25.17], [-7.09, -8.18, 24.87], [1.18, -10.68, 24.56], [-5.5, -10.94, 24.44], [-2.67, -10.62, 24.2], [-0.01, -5.8, 23.68], [-5.09, -5.9, 23.76], [-5.13, -8.55, 23.06], [-2.42, -8.08, 22.75], [-0.48, -11.01, 21.96], [0.46, -8.67, 22.98], [-6.87, -10.54, 21.81], [-2.62, -5.42, 22.69], [-3.58, -10.89, 21.53], [-7.57, -7.08, 21.65]], "largest_force_eV_per_A": 0.01}, "notes_on_the_results": {"warnings": ["The crystals have begun to react or mix, and the values include that. These atoms have lost at least half of their shortest bonds to their own crystal, and are bonded to the other: 1 P of WP₂ (from P to Zr)."]}, "run_times": ["structure search with the learned potential PET-MAD and D3 (240 atoms): 799 s on 16 vCPUs (AMD EPYC).", "r²SCAN+rVV10 relaxation of a slab in our DFT code, 7 runs (96 to 240 atoms): 116 to 2,142 s each on 16 vCPUs (AMD EPYC).", "r²SCAN+rVV10 single point of a slab in our DFT code, 3 runs (240 atoms): 178 to 370 s each on 60 vCPUs (AMD EPYC, Intel Xeon).", "r²SCAN+rVV10 single point of a slab in our DFT code, 4 runs (96 to 144 atoms): 69 to 149 s each on 16 vCPUs (AMD EPYC, Intel Xeon)."]}